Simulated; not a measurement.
{"formula": "Ca2PtH4", "space_group": "Pmmn", "property": "orbital make-up of the electronic states", "method": {"name": "r²SCAN, with Löwdin's projections of the states", "program": "our DFT code", "known_error": "In our tests on 61 crystals, our DFT code and VASP agreed within 0.05 eV on a centre and 1 point on a share nine times in ten, but another choice of orbitals often changes a share by 10 to 60% of itself, and typically moves a centre by 0.1 eV, or by 0.3 for an early metal's d and 0.7 for a metal's p."}, "notes": ["Our DFT code projects the states on free atoms' orbitals, made orthogonal by Löwdin's method, and our own script averages over energy, so counts and shares are approximate.", "A shell's centre is the mean energy of the middle 80% of its filled states, over all its element's atoms, and its marks are the means around their 10% and 90% points. Its count includes its share of the bonds, so a formally empty shell has one too.", "Energies are from the valence-band top, and states are counted down to −12 eV. A shell may have gaps between its marks, so its centre is a mean and needn't be a level. Weight in a distant band can pull a mark far out, and the centre too.", "The shares of the highest filled and the lowest empty state are means over any states that are degenerate with them. Those within 0.3 eV can differ, since a flatter band nearby can outweigh that state.", "The rest of the states lies in shells that aren't named, such as most elements' outer s, or in no orbital, as between the atoms. Most metals' empty p shells aren't projected on, so their neighbours' counts and shares take in part of that weight.", "The empty d shell of Ca is projected on for the shares, and not for the counts.", "The d shell of Ca is wide enough to take in part of the neighbours' states, so its weight in the filled states can be too high.", "These states are calculated without spin–orbit coupling, which would split Pt 5d.", "The remaining notes are on the crystal's structure and ground state.", "The gap in r²SCAN is typically 20 to 30% too narrow, by our tests."], "structure": {"origin_choice": 2, "cell": {"a": 5.157, "b": 7.053, "c": 5.201}, "sites": [["Ca", "4e", 0.25, 0.5008, 0.2491], ["Pt", "2a", 0.25, 0.25, 0.7584], ["H", "4e", 0.25, 0.0174, 0.719], ["H", "4f", 0.4991, 0.25, 0.9919]], "relaxed_in": "r²SCAN", "starting_structure": "a calculated one from the Alexandria database"}, "values": {"filled_shells": {"Pt 5d": {"electrons_per_atom": 9.2, "centre_eV": -3.52, "lower_mark_eV": -6.1, "upper_mark_eV": -1.4}, "H 1s": {"electrons_per_atom": 1.4, "centre_eV": -4.68, "lower_mark_eV": -7.5, "upper_mark_eV": -0.6}}, "shares_within_0.3_eV_of_the_valence_band_top_percent": {"Ca 3d": 29, "H 1s": 28, "Pt 5d": 23, "the rest": 21}, "shares_within_0.3_eV_of_the_conduction_band_bottom_percent": {"Ca 3d": 56, "Pt 5d": 12, "H 1s": 11, "the rest": 20}, "shares_of_the_highest_filled_state_percent": {"Ca 3d": 39, "H 1s": 24, "Pt 5d": 20, "the rest": 17}, "shares_of_the_lowest_empty_state_percent": {"Ca 3d": 56, "Pt 5d": 10, "H 1s": 8, "the rest": 26}}, "ground_state": {"method": "r²SCAN", "program": "our DFT code", "energy_above_hull_meV_per_atom": 16, "magnetic_order": "none"}, "run_times": {"this_property": ["Our DFT code, r²SCAN single point with density of states, 2 runs (14 atoms, 100 k-points, 968-point k-mesh for the density of states): 14 to 23 s each on 16 vCPUs (Intel Xeon).", "Of these, the runs added for the analysis of the shells (methods run: r²SCAN) used 6.1 vCPU-minutes.", "Of these, the runs added for the analysis of the band edges (methods run: r²SCAN) used 3.7 vCPU-minutes.", "A calculation may also rest on runs that weren't added for it."]}}